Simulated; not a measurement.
{"formula": "TiMo2Ga", "space_group": "Ama2", "property": "orbital make-up of the electronic states", "method": {"name": "r²SCAN, with Löwdin's projections of the states", "program": "our DFT code", "known_error": "In our tests on 61 crystals, our DFT code and VASP agreed within 0.05 eV on a centre and 1 point on a share nine times in ten, but another choice of orbitals often changes a share by 10 to 60% of itself, and typically moves a centre by 0.1 eV, or by 0.3 for an early metal's d and 0.7 for a metal's p."}, "notes": ["Our DFT code projects the states on free atoms' orbitals, made orthogonal by Löwdin's method, and our own script averages over energy, so counts and shares are approximate.", "A shell's centre is the mean energy of the middle 80% of its filled states, over all its element's atoms, and its marks are the means around their 10% and 90% points. Its count includes its share of the bonds, so a formally empty shell has one too.", "Energies are from the Fermi level, and states are counted down to −17 eV. A shell may have gaps between its marks, so its centre is a mean and needn't be a level. Weight in a distant band can pull a mark far out, and the centre too.", "Densities of states are of both spins, and are converged to about 5%, except beside narrow peaks and in dips. Those at the Fermi level are averaged over about 0.1 eV, so beside a steep edge they take in its tail.", "The rest of the states lies in shells that aren't named, such as most elements' outer s, or in no orbital, as between the atoms. Most metals' empty p shells aren't projected on, so their neighbours' counts and shares take in part of that weight."], "values": {"filled_shells": {"Ti 3d": {"electrons_per_atom": 2.9, "centre_eV": -1.58, "lower_mark_eV": -3.8, "upper_mark_eV": -0.2}, "Mo 4d": {"electrons_per_atom": 5.3, "centre_eV": -2.07, "lower_mark_eV": -4.3, "upper_mark_eV": -0.4}, "Ga 4s": {"electrons_per_atom": 1.1, "centre_eV": -7.21, "lower_mark_eV": -8.1, "upper_mark_eV": -3.9}, "Ga 4p": {"electrons_per_atom": 2.4, "centre_eV": -2.83, "lower_mark_eV": -4.6, "upper_mark_eV": -0.7}}, "states_at_the_fermi_level_per_eV_per_atom": 0.97, "mean_states_per_eV_per_atom_in_ranges_from_the_fermi_level": {"−1.5 to 0 eV": 0.96, "−0.3 to 0 eV": 1.24, "0 to 0.3 eV": 0.73, "0 to 1.5 eV": 0.52}, "shares_at_the_fermi_level_percent": {"Mo 4d": 52, "Ti 3d": 33, "Ga 4p": 7, "Ga 4s": 1, "the rest": 7}, "states_at_the_fermi_level_per_eV_per_atom_of_its_element": {"Ti 3d": 1.28, "Mo 4d": 1.02, "Ga 4s": 0.027, "Ga 4p": 0.29}}, "structure": {"cell": {"a": 4.992, "b": 6.955, "c": 7.036}, "sites": [["Ti", "4b", 0.25, 0.1298, 0], ["Mo", "4a", 0, 0, 0.3861], ["Mo", "4b", 0.25, 0.3717, 0.2536], ["Ga", "4b", 0.25, 0.2526, 0.6305]], "relaxed_in": "r²SCAN", "starting_structure": "a calculated one from the Open Quantum Materials Database"}, "ground_state": {"method": "r²SCAN", "program": "our DFT code", "energy_above_hull_meV_per_atom": 48, "magnetic_order": "none"}, "notes_on_the_results": {"notes": ["Within 1.5 eV of the Fermi level the density of states, per eV and atom and averaged over about 0.1 eV, is highest (1.32) at −0.15 eV. It stays above half of that from −0.88 to +0.23 eV. Within 1.5 eV of the Fermi level it is lowest (0.37) at +0.65 eV."]}, "run_times": {"this_property": ["Our DFT code, r²SCAN single point with density of states (8 atoms, 7×7×7 k-mesh, 13×13×13 k-mesh for the density of states): 29 s on 16 vCPUs (AMD EPYC)."]}}